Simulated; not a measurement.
{"formula": "CeOs4P12", "space_group": "Im-3", "property": "the elastic constants, and the bulk, shear and Young's moduli", "method": {"name": "small strains, starting from the crystal as relaxed in rVV10", "program": "VASP 6.6.1", "run_in": "rVV10", "as_run": ["VASP strained the relaxed crystal, in rVV10."], "in_general": "The cell is strained slightly along each independent direction, its atoms are relaxed, and the elastic constants are read from the stresses, in the ground state's own method and magnetic order. The moduli are Hill's means for a dense polycrystal at 0 K. They say how a perfect crystal gives at first, and nothing of when it yields or breaks. Our DFT code, VASP or ABINIT gives the forces and stresses, and our own scripts fit the constants to them. Outside our DFT code they also relax the atoms, and they correct VASP's stress for its cutoff."}, "notes": ["VASP strained the relaxed crystal, in rVV10."], "values": {"bulk_modulus_in_GPa": 160, "shear_modulus_in_GPa": 115, "Young's_modulus_in_GPa": 278}, "structure": {"cell": {"a": 8.204}, "sites": [["Ce", "2a", 0, 0, 0], ["Os", "8c", 0.25, 0.25, 0.25], ["P", "24g", 0, 0.1424, 0.3548]], "relaxed_in": "rVV10", "starting_structure": "a calculated one from the Materials Project"}, "notes_on_the_results": {"notes": ["Elastic constants in GPa (atoms relaxed under strains of about 1%): C₁₁ = 318, C₁₂ = 81.4, C₄₄ = 113.", "A polycrystal, by Hill's mean: bulk modulus 160 GPa, shear modulus 115 GPa, Young's modulus 278 GPa, Poisson's ratio 0.21."]}, "run_times": {"this_calculation": ["The learned potential PET-OMat, finite-difference Hessian to precondition DFT's relaxation, 2 runs (17 atoms): 11 to 12 s each on 4 vCPUs (AMD EPYC).", "VASP, rVV10 relaxation in a fixed cell for the elastic constants, 2 runs (17 atoms, 8×8×8 k-mesh, 3 steps): 23 to 57 min each on 32 vCPUs.", "Together these used 43 vCPU-hours."]}}